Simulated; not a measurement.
{"formula": "NbW5Mo2", "space_group": "I4/mmm", "property": "orbital make-up of the electronic states", "method": {"name": "r²SCAN, with Löwdin's projections of the states", "program": "our DFT code", "known_error": "In our tests on 61 crystals, our DFT code and VASP agreed within 0.05 eV on a centre and 1 point on a share nine times in ten, but another choice of orbitals often changes a share by 10 to 60% of itself, and typically moves a centre by 0.1 eV, or by 0.3 for an early metal's d and 0.7 for a metal's p."}, "notes": ["Our DFT code projects the states on free atoms' orbitals, made orthogonal by Löwdin's method, and our own script averages over energy, so counts and shares are approximate.", "A shell's centre is the mean energy of the middle 80% of its filled states, over all its element's atoms, and its marks are the means around their 10% and 90% points. Its count includes its share of the bonds, so a formally empty shell has one too.", "Energies are from the Fermi level, and states are counted down to −17 eV. A shell may have gaps between its marks, so its centre is a mean and needn't be a level. Weight in a distant band can pull a mark far out, and the centre too.", "Densities of states are of both spins, and are converged to about 5%, except beside narrow peaks and in dips. Those at the Fermi level are averaged over about 0.1 eV, so beside a steep edge they take in its tail.", "The rest of the states lies in shells that aren't named, such as most elements' outer s, or in no orbital, as between the atoms. Most metals' empty p shells aren't projected on, so their neighbours' counts and shares take in part of that weight.", "These states are calculated without spin–orbit coupling, which would split W 5d."], "structure": {"cell": {"a": 6.355, "c": 6.356}, "sites": [["Nb", "2a", 0, 0, 0], ["W", "2b", 0, 0, 0.5], ["W", "8f", 0.25, 0.25, 0.25], ["Mo", "4c", 0, 0.5, 0]], "relaxed_in": "r²SCAN", "starting_structure": "a calculated one from the Alexandria database"}, "values": {"filled_shells": {"Nb 4d": {"electrons_per_atom": 4.3, "centre_eV": -2.79, "lower_mark_eV": -5.1, "upper_mark_eV": -1.0}, "W 5d": {"electrons_per_atom": 4.9, "centre_eV": -2.89, "lower_mark_eV": -4.9, "upper_mark_eV": -1.1}, "Mo 4d": {"electrons_per_atom": 5.2, "centre_eV": -2.94, "lower_mark_eV": -5.0, "upper_mark_eV": -1.2}}, "states_at_the_fermi_level_per_eV_per_atom": 0.42, "mean_states_per_eV_per_atom_in_ranges_from_the_fermi_level": {"−1.5 to 0 eV": 0.65, "−0.3 to 0 eV": 0.39, "0 to 0.3 eV": 0.45, "0 to 1.5 eV": 0.64}, "shares_at_the_fermi_level_percent": {"W 5d": 50, "Mo 4d": 22, "Nb 4d": 9, "the rest": 18}, "states_at_the_fermi_level_per_eV_per_atom_of_its_element": {"Nb 4d": 0.31, "W 5d": 0.34, "Mo 4d": 0.37}}, "ground_state": {"method": "r²SCAN", "program": "our DFT code", "energy_above_hull_meV_per_atom": 24, "magnetic_order": "none"}, "notes_on_the_results": {"notes": ["Within 1.5 eV of the Fermi level the density of states, per eV and atom and averaged over about 0.1 eV, is highest (1.35) at the lower end of that range. Within 1.5 eV of the Fermi level it is lowest (0.34) at −0.35 eV."]}, "run_times": {"this_property": ["Our DFT code, r²SCAN single point with density of states (8 atoms, 8×8×8 k-mesh, 15×15×15 k-mesh for the density of states): 16 s on 16 vCPUs (AMD EPYC)."]}}